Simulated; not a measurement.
{"formula": "InAs", "space_group": "Fm-3m", "property": "phonon spectrum", "method": {"name": "harmonic phonons by finite displacements in r²SCAN", "program": "The DFT code for the forces and phonopy 4.13 for the interpolation, with our own scripts for the force constants and sums", "known_error": "In our tests on crystals that r²SCAN makes metals without moments, the entropy at 298 K was typically 2% from the measured one and at worst 13% too low (13 crystals), the highest optical frequency at Γ, without any longitudinal shift, typically 4% and at worst 14% (14), and the zone's boundary wasn't tested."}, "notes": ["The force constants are from frozen waves at 6 distinct wavevectors, on a superlattice that is at least 11 Å across.", "The electrons are smeared by 0.15 eV, which weakens any anomaly that comes from the Fermi surface.", "The sums over the modes are given whether or not the crystal survives to each temperature, and leave out anharmonicity, thermal expansion and the electrons' part.", "The k-points can move a metal's low modes far: in our tests a denser mesh raised one by half in one metal, and made a large imaginary one real in another.", "An instability that the Fermi surface causes between the calculated wavevectors could be missed, as could a weak one to a uniform strain.", "The Debye temperature is that of a Debye spectrum with the same mean frequency, and can lie far from the usual one, which rests on the sound waves.", "The dispersion's lines are in the reciprocal axes of the conventional cell, and run from Γ up to the wave that doubles the primitive cell. A point with * is interpolated, which is least sure for the lowest branches, and can make a real mode imaginary.", "The remaining notes are on the crystal's structure and ground state.", "A real form can lie above another if it is made at high pressure or temperature. DFT can also misrank two forms, as r²SCAN puts rutile above anatase, and hcp Co above bcc."], "values": {"has_imaginary_modes": false, "highest_frequency_cm-1": 172, "optical_frequencies_at_gamma_cm-1": [113, 113, 113], "frequencies_at_zone_boundary_cm-1": {"X": [39, 39, 69, 138, 138, 172], "L": [60, 60, 96, 96, 137, 154]}, "dispersion_cm-1": {"(ζ, 0, 0)": {"ζ = 0": [0, 0, 0, 113, 113, 113], "ζ = 1/4*": [24, 24, 48, 113, 117, 117], "ζ = 1/2": [37, 37, 98, 111, 126, 126], "ζ = 3/4*": [40, 40, 89, 135, 135, 150], "ζ = 1": [39, 39, 69, 138, 138, 172]}, "(ζ, ζ, 0)": {"ζ = 0": [0, 0, 0, 113, 113, 113], "ζ = 1/4*": [25, 35, 71, 101, 121, 128], "ζ = 1/2": [50, 59, 97, 118, 138, 143], "ζ = 3/4*": [56, 69, 90, 124, 145, 164], "ζ = 1": [39, 39, 69, 138, 138, 172]}, "(ζ, ζ, ζ)": {"ζ = 0": [0, 0, 0, 113, 113, 113], "ζ = 1/8*": [20, 20, 46, 110, 110, 123], "ζ = 1/4*": [39, 39, 88, 104, 104, 141], "ζ = 3/8*": [54, 54, 98, 98, 121, 152], "ζ = 1/2": [60, 60, 96, 96, 137, 154]}}, "density_of_states": {"bin_width_cm-1": 10, "percent_of_modes": [0, 0, 1, 2, 6, 9, 10, 7, 4, 9, 7, 10, 8, 9, 7, 8, 2, 0]}, "mean_frequency_cm-1": 100, "mean_frequency_by_element_cm-1": {"In": 91, "As": 109}, "debye_temperature_of_the_mean_frequency_K": 192, "widest_gap_cm-1": 0, "zero_point_energy_meV_per_atom": 18.6, "vibrational_free_energy_meV_per_atom": {"50 K": 17, "100 K": 10, "200 K": -20, "298 K": -62, "600 K": -234, "1000 K": -523}, "vibrational_entropy_J_per_K_mol_atoms": {"50 K": 8.2, "100 K": 20.3, "200 K": 35.9, "298 K": 45.5, "600 K": 62.7, "1000 K": 75.4}, "isochoric_heat_capacity_J_per_K_mol_atoms": {"50 K": 13.4, "100 K": 20.7, "200 K": 23.8, "298 K": 24.4, "600 K": 24.8, "1000 K": 24.9}, "isochoric_specific_heat_at_298_K_J_per_g_K": 0.257, "mean_on_site_force_constant_N_per_m": {"In": 63, "As": 60}, "rms_displacement_along_one_axis_at_298_K_Å": {"In": 0.117, "As": 0.131}, "rms_displacement_along_one_axis_at_0_K_Å": {"In": 0.044, "As": 0.051}}, "measured": ["Measured on InAs (sphalerite, F-43m): Debye temperature 249 K (0 K).", "Measured on InAs (F-43m): Debye temperature 249 K (bulk value).", "Measured on InAs (F-43m): heat capacity 47.4 J/(mol K) (300 K, listed as cv).", "Measured on InAs (F-43m): heat capacity 47.6 J/(mol K) (273 K).", "Measured on InAs (F-43m): heat capacity 47.8 J/(mol K), or 23.9 J/(K·mol of atoms) (300 K).", "Measured on InAs (zinc blende, F-43m): highest zone-centre phonon 217.3 cm⁻¹ (300 K, Raman).", "Measured on InAs (zincblende, F-43m): highest zone-centre phonon 217.4 cm⁻¹ (300 K, polarized micro-Raman).", "Measured on InAs (F-43m): highest zone-centre phonon 217 cm⁻¹ (at room temperature, by Raman scattering).", "Measured on InAs (F-43m): standard entropy 75.7 J/(mol K) (single crystal, 298 K)."], "structure": {"cell": {"a": 5.685}, "sites": [["In", "4a", 0, 0, 0], ["As", "4b", 0.5, 0.5, 0.5]], "relaxed_in": "r²SCAN", "starting_structure": "a calculated one from the Materials Project"}, "ground_state": {"method": "r²SCAN", "program": "dft", "energy_above_hull_meV_per_atom": 241, "magnetic_order": "none"}, "notes_on_the_results": {"notes": ["The zone's boundary is listed only where a wave doubles the cell. The softest mode there has 71% of its kinetic energy on In and 29% on As, and moves the atoms mostly across the wavevector. In moves furthest.", "The spectrum has no gap wider than 6 cm⁻¹.", "The remaining notes are on the crystal's structure and ground state.", "The crystal lies 241 meV per atom above another structure of this formula, a measured one (COD 1537448) in space group F-43m."]}, "run_times": {"this_property": ["r²SCAN single point (2 atoms, 6,912 k-points): 10 s on 4 vCPUs (AMD EPYC).", "r²SCAN single point, 8 runs: from 23 s (2 atoms, 6,912 k-points) to 75 s (8 atoms, 1,728 k-points) on 16 vCPUs (AMD EPYC), summing to 5.9 min.", "phonopy, phonon spectrum and thermal properties from given force constants (2 atoms): 3 s on 4 vCPUs (AMD EPYC).", "phonopy, phonon density of states from given force constants (2 atoms): 2 s on 4 vCPUs (AMD EPYC).", "phonopy, phonon dispersion from given force constants (2 atoms): 2 s on 4 vCPUs (AMD EPYC).", "Together these used 96 vCPU-minutes."]}}